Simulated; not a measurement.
{"formula": "MnSnO3", "space_group": "C2/c", "property": "orbital make-up of the electronic states", "method": {"name": "r²SCAN+U (U = 1.7 eV on Mn), with Löwdin's projections of the states", "program": "our DFT code", "known_error": "In our tests on eleven compounds of Cr to Ni, VASP's U, which acts on other orbitals than our DFT code's, gave the d states 1 to 9 points more of the valence edge, in one made the lowest empty state another band's, and moved the d states' centre up by up to 0.4 eV and the anion's p down by up to 0.6 in the five where those were compared, while another choice of orbitals often changes a share by 10 to 60% of itself."}, "notes": ["Our DFT code projects the states on free atoms' orbitals, made orthogonal by Löwdin's method, and our own script averages over energy, so counts and shares are approximate.", "A shell's centre is the mean energy of the middle 80% of its filled states, over all its element's atoms, and its marks are the means around their 10% and 90% points. Its count includes its share of the bonds, so a formally empty shell has one too.", "What a shell has below the lowest energy that is counted, as in the 2s bands of N, O and F, is left out, so its count can be short.", "Energies are from the valence-band top, and states are counted down to −12 eV, or −17 for Sn 5s. A shell may have gaps between its marks, so its centre is a mean and needn't be a level. Weight in a distant band can pull a mark far out, and the centre too.", "The U lowers the filled states of the shell that it acts on and raises the empty ones, so these figures depend on its size.", "The shares of the highest filled and the lowest empty state are means over any states that are degenerate with them. Those within 0.3 eV can differ, since a flatter band nearby can outweigh that state.", "These states are calculated without spin–orbit coupling, which would split Sn 5p.", "The remaining notes are on the crystal's structure and ground state.", "In our tests on oxides of divalent Mn or Ni, the gap in r²SCAN with a U was mostly too narrow, by up to 1.8 eV.", "r²SCAN+U can choose the wrong magnetic order, or give one to a crystal that really has none."], "caution": "Some of these results are doubtful; see the notes after them.", "structure": {"cell": {"a": 10.387, "b": 9.242, "c": 5.554, "beta": 96.57}, "sites": [["Mn", "4e", 0, 0.112, 0.25], ["Mn", "4e", 0, 0.7099, 0.25], ["Sn", "8f", 0.2493, 0.4209, 0.0459], ["O", "8f", 0.1263, 0.064, 0.6249], ["O", "8f", 0.1275, 0.2395, 0.0669], ["O", "8f", 0.1461, 0.4364, 0.7123]], "relaxed_in": "r²SCAN+U (U = 1.7 eV on Mn)", "starting_structure": "a calculated one from the Alexandria database"}, "values": {"filled_shells": {"Mn 3d": {"electrons_per_atom": 5.2, "centre_eV": -2.48, "lower_mark_eV": -4.8, "upper_mark_eV": -0.5}, "Sn 5s": {"electrons_per_atom": 0.7, "centre_eV": -7.37, "lower_mark_eV": -8.1, "upper_mark_eV": -4.9}, "Sn 5p": {"electrons_per_atom": 0.9, "centre_eV": -4.87, "lower_mark_eV": -6.0, "upper_mark_eV": -2.6}, "O 2p": {"electrons_per_atom": 5.1, "centre_eV": -3.49, "lower_mark_eV": -6.3, "upper_mark_eV": -1.4}}, "shares_within_0.3_eV_of_the_valence_band_top_percent": {"Mn 3d": 48, "O 2p": 47, "Sn 5p": 1, "the rest": 3}, "shares_within_0.3_eV_of_the_conduction_band_bottom_percent": {"Sn 5s": 27, "O 2p": 13, "Mn 3d": 3, "Sn 5p": 2, "the rest": 56}, "shares_of_the_highest_filled_state_percent": {"O 2p": 50, "Mn 3d": 46, "the rest": 3}, "shares_of_the_lowest_empty_state_percent": {"Sn 5s": 27, "O 2p": 10, "Mn 3d": 3, "Sn 5p": 1, "the rest": 60}}, "ground_state": {"method": "r²SCAN+U", "program": "our DFT code", "energy_above_hull_meV_per_atom": 77, "magnetic_order": "antiferromagnetic"}, "notes_on_the_results": {"notes": ["The rest of the states lies in shells that aren't named, such as most elements' outer s, or in no orbital, as between the atoms. At the conduction-band bottom it is so large that the named shells are a poor description. Most metals' empty p shells aren't projected on, so their neighbours' counts and shares take in part of that weight.", "The remaining notes are on the crystal's structure and ground state.", "Another structure of this formula, a measured one (COD 1004021) in space group R-3, lies 75 meV per atom below the crystal."]}, "run_times": {"this_property": ["Our DFT code, r²SCAN+U single point with density of states (20 atoms, 80 k-points, 640-point k-mesh for the density of states, spin-polarised): 5.0 min on 16 vCPUs (Intel Xeon)."]}}